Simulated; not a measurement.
{"formula": "Mg3Pd2AgIn3", "space_group": "P-62m", "property": "orbital make-up of the electronic states", "method": {"name": "r²SCAN, with Löwdin's projections of the states", "program": "our DFT code", "known_error": "In our tests on 61 crystals, our DFT code and VASP agreed within 0.05 eV on a centre and 1 point on a share nine times in ten, but another choice of orbitals often changes a share by 10 to 60% of itself, and typically moves a centre by 0.1 eV, or by 0.3 for an early metal's d and 0.7 for a metal's p."}, "notes": ["Our DFT code projects the states on free atoms' orbitals, made orthogonal by Löwdin's method, and our own script averages over energy, so counts and shares are approximate.", "A shell's centre is the mean energy of the middle 80% of its filled states, over all its element's atoms, and its marks are the means around their 10% and 90% points. Its count includes its share of the bonds, so a formally empty shell has one too.", "Energies are from the Fermi level, and states are counted down to −12 eV, or −17 for In 5s and In 5p. A shell may have gaps between its marks, so its centre is a mean and needn't be a level. Weight in a distant band can pull a mark far out, and the centre too.", "Densities of states are of both spins, and are converged to about 5%, except beside narrow peaks and in dips. Those at the Fermi level are averaged over about 0.1 eV, so beside a steep edge they take in its tail.", "The rest of the states lies in shells that aren't named, such as most elements' outer s, or in no orbital, as between the atoms. Most metals' empty p shells aren't projected on, so their neighbours' counts and shares take in part of that weight.", "These states are calculated without spin–orbit coupling, which would split In 5p."], "values": {"filled_shells": {"Pd 4d": {"electrons_per_atom": 9.5, "centre_eV": -3.0, "lower_mark_eV": -4.0, "upper_mark_eV": -1.9}, "Ag 4d": {"electrons_per_atom": 9.8, "centre_eV": -5.64, "lower_mark_eV": -6.4, "upper_mark_eV": -4.7}, "In 5s": {"electrons_per_atom": 1.4, "centre_eV": -5.77, "lower_mark_eV": -8.4, "upper_mark_eV": -1.3}, "In 5p": {"electrons_per_atom": 2.7, "centre_eV": -3.06, "lower_mark_eV": -6.5, "upper_mark_eV": -0.5}}, "states_at_the_fermi_level_per_eV_per_atom": 0.31, "mean_states_per_eV_per_atom_in_ranges_from_the_fermi_level": {"−1.5 to 0 eV": 0.37, "−0.3 to 0 eV": 0.33, "0 to 0.3 eV": 0.31, "0 to 1.5 eV": 0.27}, "shares_at_the_fermi_level_percent": {"In 5p": 51, "Pd 4d": 12, "In 5s": 9, "Ag 4d": 2, "the rest": 26}, "states_at_the_fermi_level_per_eV_per_atom_of_its_element": {"Pd 4d": 0.16, "Ag 4d": 0.047, "In 5s": 0.088, "In 5p": 0.47}}, "structure": {"cell": {"a": 7.852, "c": 3.222}, "sites": [["Mg", "3f", 0.3811, 0, 0], ["Pd", "2d", "1/3", "2/3", 0.5], ["Ag", "1a", 0, 0, 0], ["In", "3g", 0.7007, 0, 0.5]], "relaxed_in": "r²SCAN", "starting_structure": "a calculated one from the Alexandria database"}, "ground_state": {"method": "r²SCAN", "program": "our DFT code", "energy_above_hull_meV_per_atom": 36, "magnetic_order": "none"}, "notes_on_the_results": {"notes": ["Within 1.5 eV of the Fermi level the density of states, per eV and atom and averaged over about 0.1 eV, is highest (0.45) at the lower end of that range. Within 1.5 eV of the Fermi level it is lowest (0.21) at +0.65 eV."]}, "run_times": {"this_property": ["Our DFT code, r²SCAN single point with density of states (9 atoms, 396 k-points, 2,000-point k-mesh for the density of states): 22 s on 16 vCPUs (AMD EPYC)."]}}